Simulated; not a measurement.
{"formula": "CaZn2Ti2O7", "space_group": "Imm2", "property": "electronic permittivity and Born charges", "method": {"name": "HSE06 perturbation theory, with the ions held, on the structure from r²SCAN", "program": "dft", "known_error": "In our tests of HSE06 on 19 crystals without moments, the electronic permittivity was typically 2% from the measured one, and at worst 35% too low."}, "notes": ["The indices and the reflectance, at normal incidence, hold well below the gap and above the vibrations, and the polarisability is by Clausius and Mossotti's relation. A single permittivity is a mean over directions, and the single index and the reflectance follow from the mean electronic permittivity. The principal indices are listed lowest first, and the birefringence is their spread.", "Tensors have x along a and y in the plane of a and b, and a Born tensor is that of the atom at its site's listed position, with a row for each direction of the field. An element's sites are numbered in the structure's order.", "The structure's stability wasn't tested in HSE06.", "The remaining notes are on the crystal's structure and ground state.", "In a wide-gap oxide of Ti, V, Nb, Ta, Mo or W, the gap in r²SCAN is typically 0 to 15% below the measured edge of absorption, by our tests."], "values": {"electronic_permittivity": 4.14, "refractive_index": 2.03, "principal_refractive_indices": [1.971, 2.017, 2.113], "birefringence": 0.142, "reflectance_below_the_gap": 0.116, "electronic_polarisability_Å3_per_formula_unit": 17.2, "electronic_permittivity_tensor": [[4.46, 0, 0], [0, 4.07, 0], [0, 0, 3.88]], "born_charges_e": [{"site": "Ca", "mean": 2.5, "tensor": [[2.38, 0, 0], [0, 2.34, 0], [0, 0, 2.78]]}, {"site": "Zn", "mean": 2.25, "tensor": [[2.26, 0, 0], [0, 2.21, 0.19], [0, -0.31, 2.29]]}, {"site": "Ti", "mean": 4.92, "tensor": [[6.09, 0, 0], [0, 4.93, -0.62], [0, 0.13, 3.74]]}, {"site": "O1", "mean": -2.65, "tensor": [[-1.9, 0, 0], [0, -4.44, 0], [0, 0, -1.63]]}, {"site": "O2", "mean": -2.76, "tensor": [[-5.14, 0, 0], [0, -1.73, -0.12], [0, -0.07, -1.41]]}, {"site": "O3", "mean": -2.27, "tensor": [[-2.22, 0, 0], [0, -2.61, -0.29], [0, -0.32, -1.98]]}, {"site": "O4", "mean": -2.07, "tensor": [[-1.24, 0, 0], [0, -1.75, 0.22], [0, -0.04, -3.21]]}]}, "structure": {"cell": {"a": 3.569, "b": 16.103, "c": 4.915}, "sites": [["Ca", "2a", 0, 0, 0], ["Zn", "4d", 0, 0.2799, 0.4422], ["Ti", "4d", 0, 0.389, 0.939], ["O", "2b", 0, 0.5, 0.8087], ["O", "4d", 0, 0.1166, 0.3151], ["O", "4d", 0, 0.2665, 0.8498], ["O", "4d", 0, 0.3985, 0.3032]], "relaxed_in": "r²SCAN", "starting_structure": "a calculated one from the Alexandria database"}, "ground_state": {"method": "r²SCAN", "program": "dft", "energy_above_hull_meV_per_atom": 58, "magnetic_order": "none"}, "run_times": {"this_property": ["HSE06 single point (12 atoms, 15 k-points): 8 s on 16 vCPUs (Intel Xeon).", "HSE06 DFPT permittivity and Born charges with their ground state (12 atoms, 15 k-points, further k-points of its own for the field's response): 39 s on 16 vCPUs (Intel Xeon).", "Together these used 13 vCPU-minutes."]}}